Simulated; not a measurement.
{"film": "Ir", "face": "Ir(111)", "precursor": "Ir(hfac)(CO)2", "co_reactants": ["N2H4"], "abbreviations": {"Hhfac": "hexafluoroacetylacetone (enol), C5H2O2F6", "hfac": "hexafluoroacetylacetonate, C5HO2F6"}, "about": "A calculated cycle of thermal atomic layer deposition (ALD), in growth on one face of the film itself, so it says nothing of nucleation on another material. Its values are calculated, and use a measurement only where they say so. The precursor and the process may never have been tried, and volatility wasn't calculated. * marks an adsorbed species, (g) a gas and (s) a solid. Formulas show which atoms are joined, and no multiple bonds.", "caveat": "In rev-vdW-DF2's tests of this slab with Cl, CO and an adatom, a finer k-mesh than the energies' moved an energy of adsorption by up to 0.02 eV (1.0%), a wider cell (where the site was the same) by 0.05 eV (2.3%), and more held layers by 0.06 eV (2.9%), where the percentages are of those energies' mean size.", "series": ["Thermal ALD on Ir(111) with N2H4, in which the metal's precursor changes", "Thermal ALD on Ir(111) from Ir(hfac)(CO)2, in which the co-reactant changes", "Thermal ALD from Ir(hfac)(CO)2 and N2H4, in which the film or its face changes"], "conditions": "Ir(hfac)(CO)2 at 10 Pa for 2 s, then N2H4 at 100 Pa for 10 s, each followed by 5 s in vacuum.", "method": {"slab": "The slab was cut from the crystal at rev-vdW-DF2's lattice (a = 3.859 Å), and is 11.1 Å thick, with its lowest 67% of atoms held.", "dft": "Plane-wave PAW DFT in our DFT code. Each adsorbed fragment and each step was calculated alone on a slab about 11 to 14 Å wide. Learned potentials proposed poses and paths, and rev-vdW-DF2 gave the structures and the adsorbates' harmonic vibrations. r²SCAN+rVV10, optB88-vdW and RPBE are single points on those. optB88-vdW is close kin to rev-vdW-DF2, so their agreement shows little. RPBE has no dispersion, and can leave a molecule unbound on those structures, which acts as a false barrier to its landing, so its kinetics means little for bulky precursors.", "network": "The steps were listed by rule: the loss of each ligand, the scissions of small fragments, chosen transfers of H and of ligands, and the ways to volatile products. A step outside that list may be faster. A metal complex or silane that any of our cycles doses is taken only in the pose in which it lands, even where a step makes it on the face. Some have a form that is lower by 0.2 to about 2 eV, so such a step can be far too slow. A larger ligand breaks down only by the one or two routes that a rough search with the learned potential PET-MAD found easiest, and takes H in one order. That choice matters: for one Ru precursor, adding other cycles' carbon fragments cut the growth 7 to 600 times, and the precursor's own deposition thousands of times.", "rates": "Harmonic transition-state theory, on the adsorbates' own modes less a saddle's lowest, with those under 50 cm⁻¹ raised to that, and ideal gases with their full entropy. There's no tunnelling, and equivalent paths count once. Diffusion and a molecule's landing in its adsorbed state are assumed to have no barrier. An atom joins or leaves a solid, with no barrier, as a bare adatom. On a flat face a lone one usually lies well above the solid, so the last ligand may leave more easily at a real step or island. A metal atom can also do so with one of the face's O, as at a kink, and in a further run with one halogen. Either can give etching, which may or may not be real. Where DFT's layers of a compound film's own elements, or of Al or Zn, gather into islands, atoms also pass straight between those and the solids, which can speed etching as well as growth, though a step's values are a lone adatom's. Other atoms first have to leave theirs.", "simulation": "Our own mean-field rate equations, with 15 sites a nm² and nothing fitted to measurements, ran from the clean face for up to 100 cycles. Residues can go on building up for thousands, so even a growth that isn't marked as still changing may later fall, or stop. By-products never return, one with a metal, Si or B but no C or H leaves no faster than its vapour pressure in that functional allows (where it isn't also a reactant, and the calculated solids and 100 Pa of O2 can make it up; RPBE's is often many powers of ten above the others', and can give false etching), and the face keeps its structure. In a cycle, residues stay on top and block the face, and a solid that their chemical potentials favour is only noted. The precursor was also run by itself, on the steps that all its cycles on this face share, and once more with its metal's carbides, nitrides, oxides and phosphides free to grow and one atomic layer of the film within reach. Any carbon of its own can also become graphite, with no barrier, in a third such run, and in no other. In those three its own O, and its N except on a nitride, are crowded as its other fragments are. No other solid has a surface of its own, so the model can miss the growth of an oxide that ends a real window. The cycles ended sooner only where they repeated exactly, or were very slow to integrate. Any others are marked as still changing if their deposit varied by over 5% plus 0.005 atoms a nm² in the last 30, unless they swing. A swing's mean can depend on the time steps. Bare foreign adatoms that are under 1e-20 a site name no solid, unless the face also holds islands of them, or bare carbon chains.", "crowding": "A fragment's binding weakens as in DFT's layers of it, or of one with the same two or more atoms other than H, and steeply beyond the densest, which a small cell can make too sharp for a large ligand. Any other, and NH3, is raised by the layer's spreading pressure times its van der Waals footprint, and if it's volatile by at most its binding. Any attraction in DFT's layers is left out, unless single atoms gather into islands. A gas with a calculated vapour pressure counts as volatile above 1e-4 Pa, a sharp switch that can itself start or stop the growth. Only this cycle's own layers lend their curves, so another cycle on this face may crowd the same fragment differently. A molecule that may lie on top of the layer takes almost no room, so one that evaporates slowly can pile up past a layer. A metal complex's saddle is raised as its reactants are, and any other by the mean of its two sides. There are no hydrogen bonds between unlike species, so NH3 and H2O are hindered too much. In 5678 of our rev-vdW-DF2 calculations of a fragment or a saddle in a layer of another, made after this rule was chosen, the mean rise was 0.52 eV, and 0.80 eV by this rule, whose mean error was 0.50 eV (77% of the rises' mean size). 40% of those layers were of O, CO, Cl or F, and 75% on pure metals. A full layer can jam, since a step's products need their whole size in it, which can give a false lack of growth. Growth can be very sensitive to those sizes: making one residue 7% smaller cut one cycle's a hundredfold, and giving fragments that differ only in H their own sizes, in place of one, moved some onsets by over 200 K, in several functionals alike. The model also assumes that H crowds only H, that bare metal atoms crowd only each other, that a co-reactant's own O, N, halogen, Si, B, Al or Zn species crowd only each other (but for O beside a halide or oxide precursor), and that all the rest crowd each other. In DFT's layers those groups do crowd each other. The assumption stands in for a real layer's defects and for reactions on top of it, so the groups' amounts can add up to more than a real face holds. One further run has a single group. Where a layer was calculated in two cells, and its lone fragment binds more strongly in the wider one than in the narrower, that gain is left out, as is any smaller repulsion."}, "checks_against_measurements": ["This model missed our pass mark against published processes (70% of each outcome right, and temperatures within 50 K, better than guessing their median and 75% in order). So did an earlier version, whose cases guided its changes. It ran at its own doses, on flat faces, and is fitted to no case, but wasn't built blind to any. Growth counted, self-limited or not, at any temperature that the paper tried, unless one foreign solid stayed favoured. The figures are rev-vdW-DF2's. Its new cases are too few for a pass. Of 6 processes that grew the metal, it grew it in 3, but all of those are just old cases with one more dose. In 6 that grew an oxide or a nitride, it grew no metal, but nothing else either. For 7 precursors, its temperatures of decomposition were a mean 219 K from the published ones (42% of the absolute temperature; +162 K with its sign), or 120 K (23%; +40 K) if their carbon can become graphite, against 85 K for guessing their median. Many of the published ones are only upper bounds, and one is disputed. On the old cases, which are no test of the changes, it grew the metal in 19 of the 24 that did (RPBE in 4, and rev-vdW-DF2 in 2 if every adsorbate crowds every other), and wrongly in 3 of the 11 that didn't. It was off by 78 K (16%; +58 K) in 18 lowest reported temperatures of growth, against 47 K for guessing, and by 267 K (50%; +255 K) in 8 of decomposition, or 126 K (24%; +37 K) with graphite, against 86 K. Temperatures outside 50 to 650 °C count as those ends, and without graphite 9 of the 15 precursors didn't decompose below 650 °C. Most of the processes that grew the metal burn the ligands of Ru, Rh or Ir, and none confirms the model's growth from a chloride, or of a silicide or an aluminide.", "Against the tabulated enthalpies of 26 whole reactions of 12 precursors (halides, carbonyls and RuO₄), for each molecule of precursor, the mean absolute error was 1.57 eV (47% of the mean size) in rev-vdW-DF2, 1.59 (47%) in r²SCAN+rVV10, 1.94 (57%) in optB88-vdW and 1.76 (52%) in RPBE. Every one was too far uphill in every method, so the methods' spread doesn't show this error. VASP repeated three of them in all but RPBE, and was a further 0.05 to 0.36 eV uphill (2% to 13% of the error). In rev-vdW-DF2, 93 differences between them of over 0.3 eV (5.1 on average) were 15% off, and 95% had the right sign. So rev-vdW-DF2 missed our pass mark (0.5 eV and 15%). For 3 that burn two precursors' ligands, the mean absolute error was 5.53 eV (8.9% of the mean size) in rev-vdW-DF2, 4.46 (7.1%) in r²SCAN+rVV10, 5.67 (9.1%) in optB88-vdW and 4.88 (7.8%) in RPBE. So rev-vdW-DF2 missed our pass mark (the same).", "Against 15 barriers of small molecules on Ru, Rh, Ir and NiAl, derived from measurements (three are those of functionals that match molecular beams, one of them RPBE), the mean absolute error was 0.41 eV (46% of the mean size) in rev-vdW-DF2, 0.50 (55%) in r²SCAN+rVV10, 0.35 (39%) in optB88-vdW and 0.16 (18%) in RPBE. On average rev-vdW-DF2 put the 7 from the gas 0.56 eV (77%) too low, the 5 splittings on the surface 0.29 eV (31%) too low and the 3 recombinations 0.28 eV (22%) too high. In rev-vdW-DF2, 29 differences between them of over 0.2 eV (0.87 on average) were 58% off, and 86% had the right sign. So rev-vdW-DF2 missed our pass mark (0.2 eV and 25%, with differences under 50% off and 85% right in sign). RPBE met it. Trends between faces are barely tested. No measured case had a halogen, a precursor or a large ligand, or was on Mo or a silicide.", "Against 9 binding energies of H, O and small molecules on Ru, Rh and Ir, derived from measurements, the mean absolute error was 0.33 eV (29% of the mean size) in rev-vdW-DF2, 0.49 (43%) in r²SCAN+rVV10, 0.33 (29%) in optB88-vdW and 0.29 (25%) in RPBE. In rev-vdW-DF2, all of them were too strong. RPBE's error is mostly that of NH₃ and two alkanes, which it binds too weakly or not at all. In rev-vdW-DF2, 7 differences between them of over 0.2 eV (0.61 on average) were 25% off, and 100% had the right sign. So rev-vdW-DF2 missed our pass mark (0.2 eV and 25%, with differences under 50% off and 85% right in sign). Trends between faces are barely tested. No measured case had a halogen, a precursor or a large ligand, or was on Mo or a compound."], "this_network": {"fragments": 70, "steps": {"with a saddle": 107, "with an estimated top": 3, "dropped, since a fragment of theirs falls apart by itself": 1}, "layers": 18}, "how_steps_are_given": "Each functional's list is the reaction energy and the barrier (electronic, in eV), and log10 of the rate constant per second at 200, 300 and 400 °C. All are for the bare face, and count from reactants that lie apart, so crowding changes them. A rate is the constant times each reactant's coverage, and a landing's is for one site at its dose's pressure. The bonds and the prefactor are rev-vdW-DF2's, and the prefactor goes with the electronic barrier at 300 °C. The lists of fastest steps rank only scissions, chosen transfers and desorption, and not additions or most other reverse steps, which may be faster.", "cycle": {"simulation": "rev-vdW-DF2's at 350 °C", "outcome": "self-limited growth", "its last cycle's balance for each Ir atom, to two figures, without traces but with side reactions, which an endless supply of gas can make huge": "Ir(hfac)(CO)2(g) + 28000 N2H4(g) → Ir(s) + 1.8 CF3CHO(g) + 1500 NHNH(g) + 1.3 HCN(g) + 2 CO(g) + 51000 H2(g) + 25000 N2(g) + 2800 NH3(g) + 0.12 H2O(g) + 0.49 HF(g)", "route": "One closed route along that cycle's net flows, for one unit of Ir. Others run beside it, so its net reaction needn't be the balance.", "net": {"reaction": "Ir(hfac)(CO)2(g) + 3/4 N2H4(g) → Ir(s) + 2 CF3CHO(g) + HCN(g) + 2 CO(g) + 1/12 N2(g) + 1/3 NH3(g)", "electronic energy, and free energy at 200, 300 and 400 °C with each gas at 1 bar, in eV": {"rev-vdW-DF2": [2.86, -0.46, -1.07, -1.68], "r²SCAN+rVV10": [3.18, -0.14, -0.76, -1.37], "optB88-vdW": [2.82, -0.5, -1.12, -1.73], "RPBE": [2.32, -1.01, -1.62, -2.23]}, "agreement": "The functionals agree on the sign at 300 °C, where they differ by up to 0.86 eV, or 75% of its mean size.", "by_other_methods": {"about": "Enthalpy at 298 K, partly from measurement. The gases and the solid's free atoms are in each method, in Gaussians, with rev-vdW-DF2's vibrations. The atoms condense by their elements' measured enthalpies of sublimation (CRC Handbook, 2000), and a compound forms from its elements in rev-vdW-DF2. It has no spin–orbit coupling, whose lowering of a heavy atom would put deposition further downhill. No rate or simulation uses it. Against the tabulated enthalpies of 12 reductions of gaseous halides and oxides by H₂, the mean absolute error was 0.46 eV (20% of the mean size) in ωB97M-V, 0.55 (23%) in ωB97M(2) and 0.35 (15%) in CCSD(T). So ωB97M-V missed our pass mark (0.5 eV and 15%). On the 26 reactions by which the slabs' methods were checked, the mean absolute error was 0.72 eV (21% of the mean size) in ωB97M-V, 0.85 (25%) in ωB97M(2) and 0.32 (9.4%) in CCSD(T). On the 3 that burn ligands, the mean absolute error was 1.68 eV (2.7% of the mean size) in ωB97M-V, 1.68 (2.7%) in ωB97M(2) and 0.32 (2.1%) in CCSD(T) (on the 1 that gave a value). No scored case had Rh or Ir.", "enthalpy_at_25_°C_eV": {"CCSD(T)": 1.75, "ωB97M-V": 1.66, "ωB97M(2)": 2.28}}}, "doses": [{"dose": "Ir(hfac)(CO)2", "sum": "Ir(hfac)(CO)2(g) → Ir(s) + CC(CF3)O* + CF3CHO(g) + 2 CO(g)", "steps": [{"step": "Ir(hfac)(CO)2(g) → Ir(hfac)(CO)2*", "rev-vdW-DF2": [-2.85, 0.0, 3.6, 3.5, 3.5], "r²SCAN+rVV10": [-3.62, 0.0, 3.6, 3.5, 3.5], "optB88-vdW": [-2.84, 0.0, 3.6, 3.5, 3.5], "RPBE": [-0.07, 0.0, -2.3, -2.4, -2.4]}, {"step": "Ir(hfac)(CO)2* → Ir(hfac)(CO)* + CO*", "rev-vdW-DF2": [-0.17, 0.32, 9.6, 10.3, 10.7], "r²SCAN+rVV10": [-0.23, 0.28, 10.1, 10.6, 11.0], "optB88-vdW": [-0.2, 0.3, 9.8, 10.4, 10.8], "RPBE": [-0.38, 0.22, 10.6, 11.1, 11.4], "bonds_at_the_saddle": "Ir–C 2.92 Å", "log10_prefactor": 13.1}, {"step": "Ir(hfac)(CO)* → Ir(CO)* + hfac*", "note": "Its top is the highest of several saddles.", "rev-vdW-DF2": [0.27, 0.68, 5.7, 6.9, 7.8], "r²SCAN+rVV10": [0.24, 0.67, 5.9, 7.1, 7.9], "optB88-vdW": [0.35, 0.74, 5.1, 6.4, 7.4], "RPBE": [0.34, 0.74, 5.1, 6.4, 7.4], "bonds_at_the_saddle": "Ir–O 3.19 Å", "log10_prefactor": 13.0}, {"step": "hfac* → CHC(CF3)O* + CF3CO*", "rev-vdW-DF2": [-0.39, 0.44, 8.8, 9.6, 10.2], "r²SCAN+rVV10": [-0.33, 0.55, 7.6, 8.6, 9.3], "optB88-vdW": [-0.39, 0.38, 9.4, 10.1, 10.6], "RPBE": [-1.02, 0.1, 12.4, 12.6, 12.7], "bonds_at_the_saddle": "C–C 2.14 Å", "log10_prefactor": 13.5}, {"step": "CHC(CF3)O* → CC(CF3)O* + H*", "rev-vdW-DF2": [0.11, 0.6, 8.2, 9.1, 9.7], "r²SCAN+rVV10": [-0.02, 0.49, 9.4, 10.1, 10.5], "optB88-vdW": [0.19, 0.71, 7.1, 8.2, 8.9], "RPBE": [0.34, 0.85, 5.6, 6.9, 7.9], "bonds_at_the_saddle": "C–H 1.54 Å", "log10_prefactor": 14.4}, {"step": "CF3CO* + H* → CF3CHO*", "rev-vdW-DF2": [0.53, 0.71, 3.9, 5.3, 6.2], "r²SCAN+rVV10": [0.58, 0.8, 3.0, 4.5, 5.6], "optB88-vdW": [0.51, 0.72, 3.8, 5.2, 6.2], "RPBE": [0.7, 0.79, 3.2, 4.6, 5.7], "bonds_at_the_saddle": "C–H 1.20 Å", "log10_prefactor": 11.6}, {"step": "CF3CHO* → CF3CHO(g)", "rev-vdW-DF2": [1.14, 1.14, 7.0, 9.0, 10.3], "r²SCAN+rVV10": [1.5, 1.5, 3.2, 5.8, 7.6], "optB88-vdW": [1.15, 1.15, 6.9, 8.9, 10.2], "RPBE": [0.02, 0.02, 13.0, 13.1, 13.1], "log10_prefactor": 19.0}, {"step": "Ir(CO)* → Ir* + CO*", "rev-vdW-DF2": [0.11, 0.48, 7.4, 8.2, 8.8], "r²SCAN+rVV10": [0.08, 0.45, 7.6, 8.4, 9.0], "optB88-vdW": [0.12, 0.52, 6.9, 7.9, 8.5], "RPBE": [0.26, 0.73, 4.7, 6.0, 7.0], "bonds_at_the_saddle": "Ir–C 2.27 Å", "log10_prefactor": 12.4}, {"step": "CO* → CO(g)", "times": "2", "rev-vdW-DF2": [2.18, 2.18, -6.5, -2.7, 0.0], "r²SCAN+rVV10": [2.43, 2.43, -9.2, -4.8, -1.8], "optB88-vdW": [2.13, 2.13, -6.0, -2.3, 0.4], "RPBE": [1.8, 1.8, -2.5, 0.7, 2.9], "log10_prefactor": 16.5}, {"step": "Ir* → Ir(s)", "reaction_energy_eV": {"rev-vdW-DF2": -1.83, "r²SCAN+rVV10": -1.93, "optB88-vdW": -1.73, "RPBE": -1.72}}]}, {"dose": "N2H4", "sum": "CC(CF3)O* + 3/4 N2H4(g) → CF3CHO(g) + HCN(g) + 1/12 N2(g) + 1/3 NH3(g)", "steps": [{"step": "CC(CF3)O* → CF3CO* + C*", "rev-vdW-DF2": [-0.12, 0.64, 6.4, 7.6, 8.4], "r²SCAN+rVV10": [-0.22, 0.62, 6.6, 7.8, 8.6], "optB88-vdW": [-0.13, 0.65, 6.3, 7.5, 8.4], "RPBE": [-0.18, 0.63, 6.5, 7.7, 8.5], "bonds_at_the_saddle": "C–C 2.04 Å", "log10_prefactor": 13.3}, {"step": "N2H4(g) → N2H4*", "times": "3/4", "rev-vdW-DF2": [-1.73, 0.0, 5.2, 5.1, 5.1], "r²SCAN+rVV10": [-1.99, 0.0, 5.2, 5.1, 5.1], "optB88-vdW": [-1.65, 0.0, 5.2, 5.1, 5.1], "RPBE": [-0.74, 0.0, 5.2, 5.1, 5.1]}, {"step": "N2H4* → NH2NH* + H*", "times": "3/4", "rev-vdW-DF2": [-0.33, 0.69, 7.1, 8.1, 8.8], "r²SCAN+rVV10": [-0.4, 0.74, 6.6, 7.7, 8.4], "optB88-vdW": [-0.3, 0.71, 6.9, 7.9, 8.6], "RPBE": [-0.24, 0.72, 6.8, 7.8, 8.5], "bonds_at_the_saddle": "N–H 1.47 Å", "log10_prefactor": 14.1}, {"step": "NH2NH* → NHNH* + H*", "times": "1/12", "rev-vdW-DF2": [0.25, 1.05, 4.2, 5.8, 7.0], "r²SCAN+rVV10": [0.28, 1.14, 3.2, 5.0, 6.3], "optB88-vdW": [0.23, 1.08, 3.9, 5.6, 6.8], "RPBE": [0.18, 1.09, 3.8, 5.5, 6.7], "bonds_at_the_saddle": "N–H 1.48 Å", "log10_prefactor": 15.1}, {"step": "NH2NH* → NH2* + NH*", "times": "2/3", "rev-vdW-DF2": [-1.06, 0.65, 7.7, 8.7, 9.5], "r²SCAN+rVV10": [-1.12, 0.77, 6.4, 7.7, 8.6], "optB88-vdW": [-1.07, 0.61, 8.1, 9.1, 9.8], "RPBE": [-1.03, 0.63, 7.9, 8.9, 9.7], "bonds_at_the_saddle": "N–N 2.04 Å", "log10_prefactor": 14.5}, {"step": "NHNH* → NHN* + H*", "times": "1/12", "rev-vdW-DF2": [-0.06, 0.87, 5.4, 6.8, 7.7], "r²SCAN+rVV10": [-0.12, 0.9, 5.1, 6.5, 7.5], "optB88-vdW": [-0.09, 0.88, 5.3, 6.7, 7.6], "RPBE": [-0.11, 0.89, 5.2, 6.5, 7.5], "bonds_at_the_saddle": "N–H 1.34 Å", "log10_prefactor": 14.4}, {"step": "NHN* → N2* + H*", "times": "1/12", "rev-vdW-DF2": [-0.97, 0.66, 7.2, 8.3, 9.1], "r²SCAN+rVV10": [-1.08, 0.76, 6.1, 7.5, 8.4], "optB88-vdW": [-1.01, 0.64, 7.4, 8.5, 9.3], "RPBE": [-1.17, 0.51, 8.8, 9.7, 10.3], "bonds_at_the_saddle": "N–H 1.07 Å", "log10_prefactor": 14.2}, {"step": "N2* → N2(g)", "times": "1/12", "rev-vdW-DF2": [0.62, 0.62, 9.5, 10.5, 11.2], "r²SCAN+rVV10": [0.77, 0.77, 8.0, 9.3, 10.1], "optB88-vdW": [0.6, 0.6, 9.8, 10.8, 11.4], "RPBE": [0.18, 0.18, 13.0, 13.1, 13.1], "log10_prefactor": 16.0}, {"step": "2 NH2* → NH3* + NH*", "times": "1/3", "rev-vdW-DF2": [-0.52, 0.51, 9.2, 9.9, 10.4], "r²SCAN+rVV10": [-0.5, 0.57, 8.5, 9.3, 9.9], "optB88-vdW": [-0.53, 0.5, 9.3, 10.0, 10.5], "RPBE": [-0.59, 0.45, 9.8, 10.4, 10.9], "bonds_at_the_saddle": "N–H 1.23 Å, H–N 1.35 Å", "log10_prefactor": 14.4}, {"step": "NH3* → NH3(g)", "times": "1/3", "rev-vdW-DF2": [1.3, 1.3, 2.8, 4.9, 6.5], "r²SCAN+rVV10": [1.48, 1.48, 0.9, 3.4, 5.2], "optB88-vdW": [1.28, 1.28, 3.1, 5.2, 6.7], "RPBE": [0.74, 0.74, 8.8, 9.9, 10.7], "log10_prefactor": 16.4}, {"step": "NH* → H* + N*", "rev-vdW-DF2": [0.21, 1.19, 2.1, 4.1, 5.5], "r²SCAN+rVV10": [0.14, 1.21, 2.0, 4.0, 5.4], "optB88-vdW": [0.23, 1.24, 1.6, 3.7, 5.1], "RPBE": [0.23, 1.2, 2.1, 4.1, 5.5], "bonds_at_the_saddle": "N–H 1.41 Å", "log10_prefactor": 14.6}, {"step": "CF3CO* + H* → CF3CHO*", "values": "as above"}, {"step": "CF3CHO* → CF3CHO(g)", "values": "as above"}, {"step": "C* + N* → CN*", "rev-vdW-DF2": [0.52, 2.03, -7.8, -4.0, -1.4], "r²SCAN+rVV10": [0.6, 2.18, -9.3, -5.3, -2.5], "optB88-vdW": [0.37, 2.03, -7.7, -4.0, -1.4], "RPBE": [0.28, 1.96, -7.0, -3.4, -0.8], "bonds_at_the_saddle": "C–N 1.79 Å", "log10_prefactor": 13.8}, {"step": "CN* + H* → HCN*", "rev-vdW-DF2": [-0.1, 0.95, 2.7, 4.4, 5.6], "r²SCAN+rVV10": [0.01, 1.07, 1.4, 3.3, 4.7], "optB88-vdW": [-0.05, 1.04, 1.8, 3.6, 4.9], "RPBE": [-0.02, 1.02, 2.0, 3.8, 5.1], "bonds_at_the_saddle": "C–H 1.32 Å", "log10_prefactor": 12.8}, {"step": "HCN* → HCN(g)", "rev-vdW-DF2": [1.42, 1.42, 2.4, 5.0, 6.7], "r²SCAN+rVV10": [1.67, 1.67, -0.2, 2.8, 4.9], "optB88-vdW": [1.27, 1.27, 3.9, 6.2, 7.8], "RPBE": [0.67, 0.67, 10.3, 11.5, 12.3], "log10_prefactor": 17.4}]}]}, "competing_reactions": {"fastest_steps_of_each_reactant_and_ligand": {"Ir(hfac)(CO)2*": [{"step": "Ir(hfac)(CO)2* → Ir(hfac)(CO)* + CO*", "values": "as above"}, {"step": "Ir(hfac)(CO)2* → Ir(CO)2* + hfac*", "note": "Its top is the highest of several saddles.", "rev-vdW-DF2": [0.14, 0.85, 4.2, 5.8, 6.9], "r²SCAN+rVV10": [0.12, 0.81, 4.6, 6.1, 7.2], "optB88-vdW": [0.18, 0.87, 3.9, 5.6, 6.7], "RPBE": [-0.08, 0.88, 3.9, 5.5, 6.7], "bonds_at_the_saddle": "Ir–O 2.31 Å", "log10_prefactor": 13.3}, {"step": "Ir(hfac)(CO)2* → Ir(CF3C(O)CC(CF3)O)(CO)2* + H*", "rev-vdW-DF2": [-0.1, 1.06, 3.5, 5.3, 6.6], "r²SCAN+rVV10": [-0.16, 1.05, 3.7, 5.4, 6.7], "optB88-vdW": [0.01, 1.18, 2.2, 4.2, 5.6], "RPBE": [-0.15, 1.0, 4.1, 5.8, 7.0], "bonds_at_the_saddle": "C–H 1.47 Å", "log10_prefactor": 14.6}, {"step": "Ir(hfac)(CO)2* → Ir(hfac)(CO)2(g)", "rev-vdW-DF2": [2.85, 2.85, -10.7, -5.4, -1.8], "r²SCAN+rVV10": [3.62, 3.62, -18.9, -12.2, -7.5], "optB88-vdW": [2.84, 2.84, -10.7, -5.4, -1.7], "RPBE": [0.07, 0.07, 13.0, 13.1, 13.1], "log10_prefactor": 19.6}], "N2H4*": [{"step": "hfac* + N2H4* → Hhfac* + NH2NH*", "rev-vdW-DF2": [-0.36, 0.0, 13.0, 13.1, 13.1], "r²SCAN+rVV10": [-0.37, 0.0, 13.0, 13.1, 13.0], "optB88-vdW": [-0.32, 0.0, 13.0, 13.1, 13.1], "RPBE": [-0.32, 0.04, 12.4, 12.3, 12.2], "bonds_at_the_saddle": "N–H 1.50 Å, O–H 1.13 Å", "log10_prefactor": 13.1}, {"step": "N2H4* → 2 NH2*", "rev-vdW-DF2": [-1.17, 0.23, 11.1, 11.4, 11.6], "r²SCAN+rVV10": [-1.27, 0.32, 10.1, 10.6, 10.9], "optB88-vdW": [-1.18, 0.18, 11.5, 11.8, 12.0], "RPBE": [-1.12, 0.2, 11.4, 11.6, 11.8], "bonds_at_the_saddle": "N–N 1.89 Å", "log10_prefactor": 13.4}, {"step": "N2H4* → NH2NH* + H*", "values": "as above"}, {"step": "N2H4* → N2H4(g)", "rev-vdW-DF2": [1.73, 1.73, -0.2, 2.8, 4.9], "r²SCAN+rVV10": [1.99, 1.99, -3.1, 0.4, 2.9], "optB88-vdW": [1.65, 1.65, 0.6, 3.5, 5.4], "RPBE": [0.74, 0.74, 10.3, 11.4, 12.2], "log10_prefactor": 18.0}], "CO*": [{"step": "CO* → CO(g)", "values": "as above"}, {"step": "CO* → C* + O*", "rev-vdW-DF2": [1.25, 3.12, -20.5, -14.8, -10.8], "r²SCAN+rVV10": [1.18, 3.24, -21.8, -15.9, -11.8], "optB88-vdW": [1.36, 3.23, -21.7, -15.8, -11.7], "RPBE": [1.66, 3.49, -24.5, -18.1, -13.6], "bonds_at_the_saddle": "C–O 1.82 Å", "log10_prefactor": 12.6}], "hfac*": [{"step": "hfac* + N2H4* → Hhfac* + NH2NH*", "values": "as above"}, {"step": "hfac* → CHC(CF3)O* + CF3CO*", "values": "as above"}, {"step": "hfac* → CF3C(O)CC(CF3)O* + H*", "rev-vdW-DF2": [-0.09, 0.68, 7.6, 8.6, 9.4], "r²SCAN+rVV10": [-0.07, 0.7, 7.4, 8.5, 9.3], "optB88-vdW": [-0.1, 0.78, 6.6, 7.8, 8.6], "RPBE": [-0.44, 0.65, 7.9, 8.9, 9.6], "bonds_at_the_saddle": "C–H 1.54 Å", "log10_prefactor": 14.6}]}, "the_precursor_alone": {"about": "One dose and purge of the precursor on the clean face at 400 °C, in rev-vdW-DF2's simulation.", "gases_given_off_less_taken_up_per_nm2": {"CO(g)": 6.2, "Ir(hfac)(CO)2(g)": -3.1, "CF3CHO(g)": 2.1, "H2(g)": 0.48, "CO2(g)": 0.32, "HF(g)": 0.11, "O2(g)": 0.1}, "left_on_each_nm2": {"CF*": 4.5, "CF3C(O)CC(CF3)O*": 1.1, "O*": 0.77, "CC(CF3)O*": 0.41, "CF3CO*": 0.15}, "one_of_its_routes": "Ir(hfac)(CO)2(g) → Ir(s) + CF3C(O)CC(CF3)O* + 2 CO(g) + 1/2 H2(g)", "steps": [{"step": "Ir(hfac)(CO)2(g) → Ir(hfac)(CO)2*", "values": "as above"}, {"step": "Ir(hfac)(CO)2* → Ir(hfac)(CO)* + CO*", "values": "as above"}, {"step": "Ir(hfac)(CO)* → Ir(CO)* + hfac*", "values": "as above"}, {"step": "hfac* → CF3C(O)CC(CF3)O* + H*", "values": "as above"}, {"step": "Ir(CO)* → Ir* + CO*", "values": "as above"}, {"step": "CO* → CO(g)", "times": "2", "values": "as above"}, {"step": "2 H* → H2*", "times": "1/2", "rev-vdW-DF2": [0.96, 1.01, 4.0, 6.0, 7.3], "r²SCAN+rVV10": [1.18, 1.19, 2.2, 4.4, 6.0], "optB88-vdW": [0.88, 0.95, 4.7, 6.5, 7.8], "RPBE": [0.77, 0.93, 4.9, 6.7, 7.9], "bonds_at_the_saddle": "H–H 0.76 Å", "log10_prefactor": 14.9}, {"step": "H2* → H2(g)", "times": "1/2", "rev-vdW-DF2": [0.05, 0.05, 11.1, 11.0, 11.0], "r²SCAN+rVV10": [0.06, 0.06, 11.0, 10.9, 10.9], "optB88-vdW": [0.06, 0.06, 11.0, 10.9, 10.9], "RPBE": [-0.02, 0.0, 11.8, 11.6, 11.5], "log10_prefactor": 11.4}, {"step": "Ir* → Ir(s)", "values": "as above"}]}, "by_thermodynamics": {"about": "Each reactant's most favourable overall reaction by itself or with the film, whatever its rate, among the calculated solids and this network's gases, by rev-vdW-DF2's free energy at 300 °C.", "Ir(hfac)(CO)2": {"reaction": "Ir(hfac)(CO)2(g) → 5/6 IrF6(s) + 1/6 Ir(s) + 5 C(s) + 2 CO2(g) + HF(g)", "electronic energy, and free energy at 200, 300 and 400 °C with each gas at 1 bar, in eV": {"rev-vdW-DF2": [-0.59, -1.8, -2.03, -2.26], "r²SCAN+rVV10": [-0.62, -1.82, -2.05, -2.28], "optB88-vdW": [-0.9, -2.1, -2.33, -2.56], "RPBE": [0.02, -1.19, -1.42, -1.65]}, "agreement": "The functionals agree on the sign at 300 °C, where they differ by up to 0.91 eV, or 46% of its mean size."}, "N2H4": {"reaction": "N2H4(g) → 2 H2(g) + N2(g)", "electronic energy, and free energy at 200, 300 and 400 °C with each gas at 1 bar, in eV": {"rev-vdW-DF2": [-0.21, -1.88, -2.13, -2.38], "r²SCAN+rVV10": [-0.06, -1.73, -1.98, -2.23], "optB88-vdW": [-0.34, -2.0, -2.25, -2.51], "RPBE": [-0.4, -2.07, -2.32, -2.57]}, "agreement": "The functionals agree on the sign at 300 °C, where they differ by up to 0.34 eV, or 16% of its mean size."}}, "decomposition_in_the_gas": {"method": "Single points in Gaussian bases in our DFT code, on PBE0-D3(BJ) structures, for the single steps that a search with the learned potential OrbMol-v2 found likeliest. Saddles have transition-state theory's rates, and bonds that break without one a ceiling, from rejoining at every collision. The rates are for 10 Pa of the vapour in 100 Pa of N2, and are forward ones alone, so less is lost where the products rejoin. Surfaces, chains and routes of several steps aren't counted, and can be far faster. Against 5 measured rates of silanes' and aluminium alkyls' eliminations at high pressure, the rates were off by a mean factor of 18.1 in ωB97M-V, 19.8 in PBE0-D3(BJ) and 86.0 in r²SCAN-D4. As free-energy barriers, in ωB97M-V, 8 differences between them of over 0.2 eV (0.68 on average) were 29% off, and 100% had the right sign. So ωB97M-V missed our pass mark (tenfold, with differences under 50% off and 85% right in sign). No transition metal's rate was checked, nor the slowing at low pressure. These rates aren't in the simulation.", "Ir(hfac)(CO)2": {"fastest_at_400_°C": "Ir(hfac)(CO)2 → Ir(hfac)(CO) + CO", "log10 of a ceiling on the calculated channels' forward rate per second at 200, 300 and 400 °C": {"ωB97M-V": [-11.9, -6.6, -2.9], "PBE0-D3(BJ)": [-14.6, -9.0, -4.9], "r²SCAN-D4": [-12.3, -7.7, -4.5], "ωB97M(2)": [-13.8, -8.2, -4.3], "CCSD(T)": [-13.0, -7.5, -3.6]}}, "N2H4": {"fastest_at_400_°C": "N2H4 → 2 NH2", "doubts": ["The total lacks N2H4 → NHNH + H2, which has no rate but may be faster."], "log10 of a ceiling on the calculated channels' forward rate per second at 200, 300 and 400 °C": {"ωB97M-V": [-16.7, -11.6, -8.0], "PBE0-D3(BJ)": [-16.1, -11.1, -7.6], "r²SCAN-D4": [-13.5, -9.0, -5.9], "ωB97M(2)": [-16.8, -11.7, -8.1], "CCSD(T)": [-15.6, -10.7, -7.3]}}}}, "simulated_growth": {"about": "Simulated every 25 °C. Growth is the metal's atoms a nm² in the last cycle, and counts from 0.15. It's unlimited, as in chemical vapour deposition, if it's over 30 or if a dose of the precursor by itself still deposits over a quarter as much after 200 to 1,900 s of it, on the shared steps, which lack any traps or routes that this cycle's add. That deposit may then still be changing, by tenfold or more. What one reactant deposits otherwise is named at about that share, and etching is a net loss of the metal. Such rates assume an endless supply of gas. Self-limited growth needn't be saturated, since the cycle may clear the residues that stop a reactant by itself. A window is where growth is self-limited, the metal's share of the deposit is within 9 at.% of the film's, the precursor doesn't go on depositing with its residues, and no foreign solid is named. One is named only if it's favoured at the end of every dose (in unlimited growth, of the precursor's), among the elements and the incomplete set of compounds, nearly all binary, that were calculated. The face also has to hold over one atom a nm² of each of its foreign elements, even if only in whole ligands, so a solid may be favoured within a window too. Of several, the one that gains most for each of its atoms is named, though another may be more stable. All four functionals put every checked deposition from a halide, a carbonyl or RuO4 too far uphill, by about half of its enthalpy's mean size, so a lack of growth, or etching, may be false even where they agree.", "doubt": "The precursor's carbon has no sink in the model's main runs, so any that stays shuts the face, and limits the growth by assumption. A lack of deposition by the precursor alone, or a window's upper end, is therefore no sign that it's stable. In the other limit, if its carbon can also become graphite with no barrier, which may be too easy, the precursor alone still stops up to 650 °C in rev-vdW-DF2. Other residues, or fragments that don't reach bare C, can still shut the face, so that is no sign of stability either. Near or below the simulated amounts of NH*, DFT's layers rebuild the face or react, so their saturation is unsure, and a real face may go on reacting. Whether rev-vdW-DF2 has a window rests on which adsorbates are assumed to crowd each other.", "rev-vdW-DF2": {"outcomes": {"50 to 175 °C": "no growth of Ir, with solid C favoured", "200 to 275 °C": "self-limited growth, with solid C favoured", "300 to 650 °C": "self-limited growth"}, "°C": [100, 150, 200, 250, 300, 350, 400], "Ir in a cycle": [0, 0.025, 0.23, 1.7, 3.1, 3.3, 3.1], "Ir from the precursor alone, with no sink for its carbon": [0, 0.011, 0, 0, 0, 0, 0], "Ir from the precursor alone, if its residues can form solids, and its carbon graphite, with no barrier": [0, 0.013, 0, 0, 0, 0, 0], "still_changing_in_the_last_cycle": "175 °C", "earlier_cycles_that_did_grow_where_the_last_doesn't,_if_ten_or_more": {"175 °C": 12}, "C left in broken ligands by its first dose": [6.0, 6.3, 6.9, 11, 12, 12, 11], "at_175_°C_where_the_cycles_give_no_growth": {"left_on_each_nm2": {"CH*": 7.7, "N*": 7.6, "CH3C*": 0.22, "CO*": 0.19}, "most_limiting_step": "N2H4* → NH2NH* + H*, in the dose and purge of N2H4. Its barrier on the bare face is 0.69 eV. Made ten times faster both ways, it raises the growth a few cycles later from 0.029 to 0.061, the most of 38 tried that pile up no residue. Over the last 20 of 200 more cycles the mean growth is 0.092 with that haste, and 0.026 without."}}, "r²SCAN+rVV10": {"outcomes": {"50 to 175 °C": "no growth of Ir, with solid C favoured", "200 to 325 °C": "self-limited growth, with solid C favoured", "350 to 650 °C": "self-limited growth"}, "°C": [100, 150, 200, 250, 300, 350, 400], "Ir in a cycle": [0, 0.029, 0.33, 1.1, 2.1, 3.1, 3.6], "Ir from the precursor alone, with no sink for its carbon": [0, 0, 0, 0, 0, 0, 0], "Ir from the precursor alone, if its residues can form solids, and its carbon graphite, with no barrier": [0, 0, 0.0057, 0, 0, 0, 0], "C left in broken ligands by its first dose": [6.8, 6.3, 6.6, 8.8, 12, 12, 12], "at_175_°C_where_the_cycles_give_no_growth": {"left_on_each_nm2": {"CO*": 8.4, "N*": 4.9, "CH*": 0.28, "H*": 0.21}, "most_limiting_step": "CO* → CO(g), in the dose and purge of Ir(hfac)(CO)2. Its barrier on the bare face is 2.43 eV. Made ten times faster both ways, it raises the growth a few cycles later from 0.12 to 0.3, the most of 30 tried that pile up no residue. Over the last 20 of 200 more cycles the mean growth is 0.27 with that haste, and 0.12 without."}}, "optB88-vdW": {"outcomes": {"50 to 175 °C": "no growth of Ir, with solid C favoured", "200 to 275 °C": "self-limited growth, with solid C favoured", "300 to 650 °C": "self-limited growth"}, "°C": [100, 150, 200, 250, 300, 350, 400], "Ir in a cycle": [0, 0.046, 0.17, 1.3, 3.0, 3.3, 3.1], "Ir from the precursor alone, with no sink for its carbon": [0, 0.016, 0, 0, 0, 0, 0], "Ir from the precursor alone, if its residues can form solids, and its carbon graphite, with no barrier": [0, 0.018, 0, 0, 0, 0, 0], "still_changing_in_the_last_cycle": "175 °C", "earlier_cycles_that_did_grow_where_the_last_doesn't,_if_ten_or_more": {"175 °C": 26}, "C left in broken ligands by its first dose": [6.4, 6.5, 7.6, 12, 13, 13, 12], "at_175_°C_where_the_cycles_give_no_growth": {"left_on_each_nm2": {"N*": 7.4, "CH*": 5.4, "CH3C*": 1.3, "CH2C*": 0.67}, "most_limiting_step": "None was confirmed. Making Ir(hfac)(CO)* → Ir(CO)* + hfac* ten times faster both ways raises the growth a few cycles later from 0.05 to 0.075, the most of 35 tried that pile up no residue, but that gain fades. Over the last 20 of 200 more cycles the mean growth is 0.059 with that haste, and 0.048 without. No other step was followed so long."}}, "RPBE": {"outcomes": {"50 to 650 °C": "no growth of Ir"}, "°C": [100, 150, 200, 250, 300, 350, 400], "Ir in a cycle": [0, 0, 0, 0, 0, 0, 0], "Ir from the precursor alone, with no sink for its carbon": [0, 0, 0, 0, 0, 0, 0], "Ir from the precursor alone, if its residues can form solids, and its carbon graphite, with no barrier": [0, 0, 0, 0, 0, 0, 0], "C left in broken ligands by its first dose": [0, 0, 0, 0, 0, 0, 0], "at_400_°C_where_the_cycles_give_no_growth": {"left_on_each_nm2": {"N*": 3.9}, "most_limiting_step": "Ir(hfac)(CO)2* → Ir(hfac)(CO)* + CO*, in the dose and purge of Ir(hfac)(CO)2. Its barrier on the bare face is 0.22 eV. Made ten times faster both ways, it raises the growth a few cycles later from 0.002 to 0.011, the most of 47 tried that pile up no residue. Over the last 20 of 200 more cycles the mean growth is 0.013 with that haste, and 0.002 without."}}, "rev-vdW-DF2, if every adsorbate crowds every other": {"50 °C": "no growth of Ir", "75 to 150 °C": "no growth of Ir, with solid C favoured", "175 to 300 °C": "no growth of Ir", "325 to 425 °C": "no growth of Ir, with solid C favoured", "450 to 475 °C": "self-limited growth, with solid C favoured", "500 to 650 °C": "self-limited growth"}}, "one_simulated_cycle": {"about": "Cycle 3 of rev-vdW-DF2's simulation at 350 °C, on each nm². Only the largest amounts are given.", "doses": [{"dose": "Ir(hfac)(CO)2", "gases_given_off_less_taken_up": {"CO(g)": 6.5, "Ir(hfac)(CO)2(g)": -3.3, "CF3CHO(g)": 2.4, "H2(g)": 0.42, "N2(g)": 0.12, "NO(g)": 0.073, "HF(g)": 0.059}, "left_after_its_purge": {"N*": 4.9, "CC(CF3)O*": 2.1, "CF*": 1.5, "CF3C(O)CC(CF3)O*": 0.66, "O*": 0.39, "CF3CO*": 0.19}}, {"dose": "N2H4", "gases_given_off_less_taken_up": {"H2(g)": 170000, "N2H4(g)": -93000, "N2(g)": 83000, "NH3(g)": 9400, "NHNH(g)": 5000, "HCN(g)": 4.2, "CF3CHO(g)": 3.4}, "left_after_its_purge": {"N*": 5.2}}]}, "simulated_window_up_to_400_°C": {"rev-vdW-DF2": "300 to 400 °C", "r²SCAN+rVV10": "350 to 400 °C", "optB88-vdW": "300 to 400 °C", "RPBE": "none", "agreement": "The functionals disagree on whether there is one.", "rev-vdW-DF2, if every adsorbate crowds every other": "none", "what the precursor's own deposition leaves of each window if its carbon can also become graphite with no barrier": {"rev-vdW-DF2": "300 to 400 °C", "r²SCAN+rVV10": "350 to 400 °C", "optB88-vdW": "300 to 400 °C"}, "caveat": "Within rev-vdW-DF2's window, a long dose of the precursor by itself favours solid C. It might go on decomposing on that solid, which the model can't show, so a real window may end far lower.", "solids_within_a_cycle": "At 350 °C rev-vdW-DF2 favours solid C after Ir(hfac)(CO)2, by 0.79 eV an atom. The model keeps such atoms on top, for another dose to remove, so a real film may be less pure, or that solid.", "self-limited growth, without the window's other conditions": {"rev-vdW-DF2": "200 to 400 °C", "r²SCAN+rVV10": "200 to 400 °C", "optB88-vdW": "200 to 400 °C", "RPBE": "none"}}}